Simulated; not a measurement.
{"formula": "Rb2BrF6", "space_group": "C2/m", "property": "relaxed structure and formation energy", "method": {"name": "r²SCAN", "program": "dft", "known_error": "On oxides and halides in our tests, it missed measured formation enthalpies by 0.07 eV per atom and volumes by 1% on average. Its competing phases and elements may have used any of our builds. Put on one zero, their energies agreed within 0.13 meV per atom in nine of ten, but about one magnetic run in fifty ended in another state."}, "notes": ["A learned potential took the relaxation's first steps, and DFT finished it. No distortion of lower symmetry was looked for, except any that an order of spins or orbitals brings, so the crystal may be unstable against one.", "The hull is built from a list of measured and predicted phases of these elements, in the same method. Most of those were relaxed by a learned potential and then loosely by DFT, which in a few left the potential's cell as it was.", "A label such as F1 counts that element's sites, in the structure's order.", "The formation energy is relative to bcc Rb, solid Br₂ and F₂ molecules.", "Our list of phases has no other structure of this formula, so none was compared.", "Its gap is called direct or indirect in the zone of the magnetic cell, which is twice as large as the crystal's primitive cell and folds its bands.", "r²SCAN can choose the wrong magnetic order, or give one to a crystal that really has none."], "caution": "Some of these results are doubtful; see the notes after them.", "structure": {"cell": {"a": 11.327, "b": 5.76, "c": 4.737, "beta": 89.44}, "sites": [["Rb", "4i", 0.3236, 0, 0.7172], ["Br", "2a", 0, 0, 0], ["F", "4i", 0.1883, 0, 0.2225], ["F", "8j", 0.0689, 0.2356, 0.7757]], "relaxed_in": "r²SCAN", "before_relaxation": {"source": "a calculated one from the Alexandria database", "space_group": "C2/m", "cell": {"a": 11.581, "b": 5.884, "c": 4.871, "beta": 90.18}, "sites": [["Rb", "4i", 0.3214, 0, 0.7195], ["Br", "2a", 0, 0, 0], ["F", "4i", 0.188, 0, 0.2198], ["F", "8j", 0.0662, 0.2334, 0.778]]}}, "values": {"formation_energy_eV_per_atom": -1.865, "energy_above_hull_meV_per_atom": 54, "cohesive_energy_eV_per_atom": 2.76, "band_gap_eV": 1.16, "gap_is_direct": true, "least_direct_gap_eV": 1.16, "density_g_per_cm3": 3.92, "volume_Å3_per_atom": 17.17, "magnetic_order": "antiferromagnetic", "kind_of_order_is_decided_in_this_method": true, "net_moment_μB_per_formula_unit": 0.0, "dimensions_of_bonding": 3, "is_polar": false, "nearest_neighbours_Å": {"Br–F": 1.89, "Rb–F": 2.81}, "neighbours": {"Rb": "12 F at 2.81 to 3.20 Å [RbF₁₂ anticuboctahedron]", "Br": "6 F (4 at 1.89 and 2 at 2.39 Å) [BrF₄ square]", "F1": "1 Br at 2.39 Å and 4 Rb (1 at 2.81, 1 at 2.83 and 2 at 2.90 Å)", "F2": "1 Br at 1.89 Å and 4 Rb at 3.03 to 3.20 Å"}, "shortest_distances_of_other_pairs_Å": {"Rb–Rb": 3.92}, "lowest_mixture_of_other_formulas": [{"formula": "RbBrF6", "space_group": "R-3", "share_of_atoms": 0.444, "formation_energy_eV_per_atom": -1.576, "structure_is_by_analogy": true}, {"formula": "RbBrF4", "space_group": "I4/mcm", "share_of_atoms": 0.333, "formation_energy_eV_per_atom": -1.739, "structure_is_from": "OQMD"}, {"formula": "RbF", "space_group": "Fm-3m", "share_of_atoms": 0.222, "formation_energy_eV_per_atom": -2.87, "structure_is_from": "the Materials Project"}], "energy_above_that_mixture_meV_per_atom": 54}, "notes_on_the_results": {"notes": ["The relaxed crystal is itself among the listed phases, one from Alexandria.", "Where a spin is spread over several atoms, as here, the gap in r²SCAN was typically about half of HSE06's in our tests."]}, "run_times": {"relaxation_and_ground_state": ["The learned potential PET-MAD, first guess at the structure, which DFT may not use (9 atoms): 9 s on 4 vCPUs (AMD EPYC).", "r²SCAN single point, 11 runs: from 9 s (9 atoms, 96 k-points, spin-polarised, light settings) to 22 s (18 atoms, 45 k-points, spin-polarised, light settings) on 4 vCPUs (Intel Xeon), summing to 2.6 min.", "r²SCAN single point, 10 runs (spin-polarised): from 3 s to 22 s (both of those: 18 atoms, 48 k-points, light settings) on 16 vCPUs, summing to 82 s.", "r²SCAN relaxation (9 atoms, 120 k-points, spin-polarised, 6 steps): 10 s on 16 vCPUs (Intel Xeon).", "r²SCAN single point with band energies, 2 runs (18 atoms, 120 k-points, spin-polarised): 10 s (bands at 68 k-points) and 34 s (bands at 93 k-points) on 16 vCPUs.", "Together these used 47 vCPU-minutes."]}}